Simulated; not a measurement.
{"formula": "C7H12Li2O11S", "space_group": "P-1", "property": "surface energy and band edges", "of": {"face": "(1 0 0)", "termination": "half a plane of H, with half a plane of H4O4 at 0.97 Å, H at 1.37 Å, HO at 1.52 Å, 2 C at 1.64 Å, half a plane of H at 1.86 Å and O at 2.06 Å beneath it as cut"}, "method": {"name": "r²SCAN+rVV10 on a slab, with HSE06 for the band edges that are marked so", "program": "dft", "known_error": "In our tests on ten faces, ionisation energies were on average 0.4 eV off in HSE06 and 0.8 in r²SCAN, and up to 1.1 and 1.7 too low (MgO), and seven faces' affinities 0.3 and 0.4 eV off on average, and up to 0.9 and 1.2; the surface energy is untested."}, "notes": ["Layers, chains or molecules can stay where the learned potential left them, with forces under the limit, so the outer atoms' moves are unsure.", "The cut isn't flat, but goes round some atoms.", "The cut breaks only hydrogen bonds, 6.9 H···O (1.57 to 1.86 Å) per nm², for the two new faces together.", "The slab is bare and stoichiometric. A learned potential (PET-OMat) chose its cut and starting positions, from which r²SCAN+rVV10 relaxed it, with its middle held. A reconstruction may have been missed.", "The remaining notes are on the crystal's structure and ground state.", "The gap in r²SCAN+rVV10 is typically 20 to 30% too narrow, by our tests."], "caution": "Some of these results are doubtful; see the notes after them.", "structure": {"cell": {"a": 7.455, "b": 7.765, "c": 11.476, "alpha": 100.93, "beta": 92.53, "gamma": 116.62}, "sites": [["Li", "2i", 0.0277, 0.4724, 0.1964], ["Li", "2i", 0.0408, 0.9047, 0.8504], ["H", "2i", 0.0873, 0.267, -0.0122], ["H", "2i", 0.1226, 0.4275, 0.6051], ["H", "2i", 0.2249, 0.6428, 0.9965], ["H", "2i", 0.2762, 0.3861, 0.0902], ["H", "2i", 0.2601, 0.0678, 0.7019], ["H", "2i", 0.3085, 0.5583, 0.8902], ["H", "2i", 0.3583, 0.0908, 1.0111], ["H", "2i", 0.407, 0.0066, 0.89], ["H", "2i", 0.36, 0.5626, 0.4131], ["H", "2i", 0.4328, 0.3262, 0.8874], ["H", "2i", 0.4945, 0.2568, 0.3888], ["H", "2i", 0.4829, 0.419, 0.7771], ["C", "2i", 0.0316, 0.2982, 0.4087], ["C", "2i", 0.1057, 0.8169, 0.4097], ["C", "2i", 0.1131, 0.8555, 0.5351], ["C", "2i", 0.248, 0.963, 0.3599], ["C", "2i", 0.2561, 0.0385, 0.6055], ["C", "2i", 0.3892, 0.1457, 0.4307], ["C", "2i", 0.3918, 0.1847, 0.5547], ["O", "2i", 0.0086, 0.2762, 0.2968], ["O", "2i", 0.0338, 0.3554, 0.6623], ["O", "2i", 0.0434, 0.8994, 0.1548], ["O", "2i", 0.1276, 0.3028, 0.0744], ["O", "2i", 0.1761, 0.4506, 0.4789], ["O", "2i", 0.2391, 0.7231, 0.1656], ["O", "2i", 0.219, 0.6178, 0.91], ["O", "2i", 0.3275, 0.0701, 0.9245], ["O", "2i", 0.4119, 0.0762, 0.1736], ["O", "2i", 0.4715, 0.4503, 0.8627], ["O", "2i", 0.4784, 0.6373, 0.3724], ["S", "2i", 0.2368, 0.9133, 0.2032]], "relaxed_in": "r²SCAN+rVV10", "starting_structure": "a measured one from the Crystallography Open Database", "slab": {"atoms": 198, "thickness_A": 19.8, "surface_cell": {"a": 7.76, "b": 11.48, "gamma": 100.9}}}, "values": {"surface_energy_J_per_m2": 0.28, "ionisation_energy_eV": 5.81, "electron_affinity_eV": 2.9, "ionisation_energy_hse06_eV": 6.29, "electron_affinity_hse06_eV": 2.55, "gap_at_face_eV": 2.91, "tensile_surface_stress_averaged_over_directions_N_per_m": 0.1, "outer_atoms_move_out_from_slab_middle_A": {"H": -1.17}}, "ground_state": {"method": "r²SCAN+rVV10", "program": "dft", "energy_above_hull_meV_per_atom": 97, "magnetic_order": "none"}, "notes_on_the_results": {"notes": ["Relaxing moves H atoms by up to 1.5 Å, so the values are of a face that has rearranged, and may no longer end as it was cut.", "The remaining notes are on the crystal's structure and ground state.", "Its volume ends 6% smaller than in the measured structure from which it began. The calculation leaves out thermal and zero-point expansion."]}, "run_times": {"this_property": ["The learned potential PET-OMat, first guess at the structure, which DFT may not use (66 atoms): 28 s on 4 vCPUs (AMD EPYC).", "The learned potential PET-OMat, screening and relaxations of candidate slabs, 5 runs: from 9 s (at most 128 atoms) to 29 min (at most 200 atoms, 12 faces) on 16 vCPUs, summing to 40 min.", "r²SCAN+rVV10 relaxation in a fixed cell, 8 runs (cell with vacuum): from 23 s (66 atoms, 9 k-points, 9 steps) to 7.7 min (198 atoms, 6 k-points, 7 steps) on 16 vCPUs, summing to 15 min.", "r²SCAN+rVV10 single point, 15 runs: from 7 s (66 atoms, 24 k-points) to 53 s (198 atoms, 6 k-points, cell with vacuum) on 16 vCPUs, summing to 5.2 min.", "r²SCAN+rVV10 single point with band energies, 5 runs: from 6 s (66 atoms, 18 k-points, bands at 1 k-point) to 9.2 min (198 atoms, 6 k-points, bands at 17 k-points, cell with vacuum) on 16 vCPUs, summing to 12 min.", "HSE06 single point with band energies (66 atoms, 18 k-points, bands at 4 k-points): 55 s on 32 vCPUs (Intel Xeon).", "HSE06 single point, 4 runs (4 k-points, cell with vacuum): from 61 s (66 atoms) to 1.9 min (132 atoms) on 16 vCPUs, summing to 6.5 min.", "Together these used 22 vCPU-hours.", "These runs were for 4 cuts of its faces together."]}}